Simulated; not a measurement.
{"formula": "CuNiCr4Se8", "space_group": "F-43m", "property": "magnetocrystalline anisotropy and orbital moments", "method": {"name": "r²SCAN with spin–orbit coupling, by second variation with a local stand-in for r²SCAN's exchange–correlation kernel in the spins' response", "program": "dft", "known_error": "We haven't tested its orbital moments against measurements."}, "notes": ["Orbital moments are means over a site's atoms, within atomic spheres, in second variation, and positive where parallel to the atom's spin.", "The finest k-mesh has 125 points, with 155 empty bands and a smearing of 0.1 eV.", "An element's sites are numbered as they come in the structure.", "The remaining notes are on the crystal's structure and ground state.", "Without a U, r²SCAN can turn an insulating sulfide or selenide with moments into a metal, as r²SCAN did GaV₄S₈ in our tests, though most such metals had no gap in HSE06 either.", "r²SCAN can give a metal moments that are too large, or that the real one lacks, and can choose the wrong order."], "values": {"anisotropy_constant_MJ_per_m3": null, "spin_magnetisation_T": 0.4, "orbital_moments_μB": {"spins along a": {"Cu": 0.011, "Ni": 0.121, "Cr": -0.005, "Se1": 0.003, "Se2": 0.004}}}, "structure": {"cell": {"a": 10.362}, "sites": [["Cu", "4a", 0, 0, 0], ["Ni", "4c", 0.25, 0.25, 0.25], ["Cr", "16e", 0.6259, 0.6259, 0.6259], ["Se", "16e", 0.3811, 0.3811, 0.3811], ["Se", "16e", 0.8676, 0.8676, 0.8676]], "relaxed_in": "r²SCAN", "starting_structure": "a calculated one from the Materials Project"}, "ground_state": {"method": "r²SCAN", "program": "dft", "energy_above_hull_meV_per_atom": 2, "magnetic_order": "ferrimagnetic"}, "notes_on_the_results": {"notes": ["In the calculated order, spins are parallel out to 3.69 Å, and opposed in all of the Cr–Ni pairs at 4.30 Å. The real crystal's pattern can be another.", "Spin–orbit coupling is added to the collinear state by second variation. In r²SCAN the spin moments within atomic spheres are Cu −0.12, Ni −1.20, Cr 2.85, Se1 −0.16, Se2 −0.14 μB.", "The crystal and its order are cubic, so to second order in the coupling no direction is favoured. The fourth-order constant that is left isn't calculated. In a metal it is usually some hundredths of a MJ/m³, but can be much more where an atom has a large orbital moment."]}, "run_times": {"this_property": ["r²SCAN single point with force-theorem magnetic anisotropy (14 atoms, 5×5×5 k-mesh, spin-polarised): 2.4 min on 4 vCPUs (AMD EPYC)."]}}